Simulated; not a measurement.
{"formula": "SrZn2As2", "space_group": "P-3m1", "property": "surface energy and band edges", "of": {"face": "(1 0 -1 1)", "termination": "Zn, with As at 0.76 Å beneath it as cut"}, "method": {"name": "r²SCAN on a slab, with HSE06 for the band edges that are marked so", "program": "dft", "known_error": "In our tests on ten faces, ionisation energies were on average 0.4 eV off in HSE06 and 0.8 in r²SCAN, and up to 1.1 and 1.7 too low (MgO), and seven faces' affinities 0.3 and 0.4 eV off on average, and up to 0.9 and 1.2; the surface energy is untested."}, "notes": ["The slab is bare and stoichiometric. A learned potential (PET-OMat) chose its cut and starting positions, from which r²SCAN relaxed it, with its middle held. A reconstruction may have been missed."], "caution": "The crystal's structure or ground state is in some doubt; see the notes after the results.", "structure": {"cell": {"a": 4.214, "c": 7.271}, "sites": [["Sr", "1a", 0, 0, 0], ["Zn", "2d", "1/3", "2/3", 0.3713], ["As", "2d", "1/3", "2/3", 0.7278]], "relaxed_in": "r²SCAN", "starting_structure": "a calculated one from the Materials Project", "slab": {"atoms": 35, "thickness_A": 22.8, "surface_cell": {"a": 4.21, "b": 8.4, "gamma": 75.5}}}, "values": {"surface_energy_J_per_m2": 0.43, "ionisation_energy_eV": 3.73, "electron_affinity_eV": 3.01, "ionisation_energy_hse06_eV": 3.89, "electron_affinity_hse06_eV": 2.74, "gap_at_face_eV": 0.72, "tensile_surface_stress_averaged_over_directions_N_per_m": 0.4, "outer_atoms_move_out_from_slab_middle_A": {"Zn": -0.61}}, "ground_state": {"method": "r²SCAN", "program": "dft", "energy_above_hull_meV_per_atom": 0, "magnetic_order": "none"}, "notes_on_the_results": {"notes": ["The cut breaks 5.8 Sr–As (3.14 Å) and 5.8 Zn–As (2.54 Å) bonds per nm², besides 2.9 Zn–Zn (3.07 Å) contacts, for the two new faces together.", "The remaining notes are on the crystal's structure and ground state.", "Learned potentials relaxed some other structures of this formula and put them higher, and DFT didn't calculate them, so one may still be lower.", "At its size, the gap in r²SCAN is typically 20 to 40% too narrow, by our tests, and can be under half the real one."]}, "run_times": {"this_property": ["The learned potential PET-OMat, first guess at the structure, which DFT may not use (5 atoms): 7 s on 4 vCPUs (Intel Xeon).", "The learned potential PET-OMat, screening and relaxations of candidate slabs, 3 runs (at most 128 atoms): from 16 s (1 face) to 2.5 min (12 faces) on 16 vCPUs (AMD EPYC), summing to 3.3 min.", "r²SCAN relaxation in a fixed cell (25 atoms, 18 k-points, cell with vacuum, 4 steps): 94 s on 4 vCPUs (Intel Xeon Platinum 8259CL).", "r²SCAN single point, 4 runs: from 4 s (5 atoms, 245 k-points) to 70 s (25 atoms, 28 k-points, cell with vacuum) on 4 vCPUs, summing to 90 s.", "r²SCAN relaxation in a fixed cell, 6 runs (cell with vacuum): from 8 s (15 atoms, 36 k-points, 2 steps) to 98 s (80 atoms, 9 k-points, 5 steps) on 16 vCPUs, summing to 4.2 min.", "r²SCAN relaxation in a fixed cell (10 atoms, 36 k-points, cell with vacuum, 3 steps): 14 s on 4 vCPUs (Intel Xeon).", "r²SCAN single point, 6 runs (cell with vacuum): from 18 s (60 atoms, 4 k-points) to 87 s (60 atoms, 12 k-points) on 16 vCPUs, summing to 5.1 min.", "r²SCAN single point, 6 runs: from 6 s (10 atoms, 16 k-points, cell with vacuum) to 44 s (30 atoms, 8 k-points, cell with vacuum) on 4 vCPUs (Intel Xeon), summing to 2.3 min.", "r²SCAN single point with band energies, 3 runs (cell with vacuum): from 64 s (40 atoms, 21 k-points, bands at 21 k-points) to 2.4 min (80 atoms, 12 k-points, bands at 14 k-points) on 16 vCPUs (Intel Xeon), summing to 4.7 min.", "r²SCAN single point with band energies, 2 runs: 8 s (5 atoms, 196 k-points, bands at 1 k-point) and 31 s (15 atoms, 49 k-points, bands at 16 k-points, cell with vacuum) on 4 vCPUs (Intel Xeon).", "HSE06 single point with band energies (5 atoms, 196 k-points, bands at 2 k-points): 15 s on 16 vCPUs (Intel Xeon 6975P-C).", "HSE06 single point, 4 runs (cell with vacuum): from 12 s (10 atoms, 16 k-points) to 4.9 min (60 atoms, 4 k-points) on 16 vCPUs (Intel Xeon), summing to 7.6 min.", "Together these used 7.1 vCPU-hours.", "These runs were for 4 cuts of its faces together."]}}